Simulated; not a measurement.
{"material": "P6₃/mmc La(0001) on Pm-3m TiIr₃(100)", "family": "joints between two conductors", "design": {"substrate": "TiIr3", "film": "La", "fit": 1}, "method": "One abrupt interface between two stoichiometric slabs in vacuum, at 0 K, with the film strained to the substrate. Indices are on the axes of each space group's standard setting. Each crystal was relaxed beforehand in r²SCAN+rVV10 in VASP. The learned potential PET-MAD ranked its faces and endings, and with D3 chose the arrangement, and but for magnetic metals and some other magnets set the film's thinning and inner displacements and each slab's far face, which DFT holds as they are. r²SCAN+rVV10 in our DFT code (PAW, 480 eV, dipole correction) relaxed up to 6 Å on each side of the interface, and the same atoms of each slab alone, for up to three pairs of endings. The values are those of the pair with the highest work of separation less the cost of its two cuts, which is the potential's less what the bare slabs gain in DFT.", "check_against_measurements": {"summary": "The works were compared with published values for 30 pairs. The 6 pairs of solid elements, whose values rest on estimated surface energies, were 0.27 J/m² off (root mean square), but the 24 of a metal on a carbide, nitride or boride, mostly measured as liquid drops and then raised by 28% (the median by which the solid metals' calculated surface energies exceed their liquids' measured surface tensions), were 1.3 J/m² too high on average, and their differences hardly beat predicting none (1.15 against 1.26 J/m²). The work functions of 41 faces, nearly all of elements, were 0.31 eV off, and 0.11 eV too low on average. Works between other compounds, and the distance, are unchecked. About a fifth of the library was added after this comparison: most of its magnets, ordered alloys and semimetals, every crystal of over 24 atoms, and those with Pr, Nd or a noble gas.", "properties": {"work of separation": {"bar": "missed, with an error in a change of 1.18 J/m², against a bar of 0.45 and 1.44 for predicting no change", "least_change_taken_as_resolved": "1.45 J/m²"}, "contact potential": {"bar": "missed, with an error in a change of 0.41 eV, against a bar of 0.30 and 0.82 for predicting no change", "least_change_taken_as_resolved": "0.45 eV"}}}, "warnings": ["Nothing tests how far the two crystals would react in time, or whether this interface could be grown. Other faces, endings or oxygen contents can give very different values."], "caution": "Some of these results are doubtful; see the notes after them.", "substrate": {"formula": "TiIr3", "space_group": "Pm-3m", "lattice_lengths_A": [3.841, 3.841, 3.841], "face": "(100)", "cells_in_the_ending": 1, "outer_planes_before_relaxing": "Ir₂, TiIr at 1.9 Å", "on_the_relaxed_bare_face": "each element's outermost atom lies at a depth of 0.0 Å for Ir and 1.8 Å for Ti", "bare_work_function_eV": 5.17}, "film": {"formula": "La", "space_group": "P6_3/mmc", "lattice_lengths_A": [3.75, 3.75, 11.956], "face": "(0001)", "cells_in_the_ending": 1, "outer_planes_before_relaxing": "La, La at 3.0 Å", "note": "The lattice lengths are the unstrained crystal's, and the bare levels the strained film's.", "bare_work_function_eV": 3.4}, "fit": "6 cells of La(0001) on 5 of TiIr₃(100), with [11-20] along [010], in 73.8 Å² and 84 atoms; the film is strained by +2.4% and −1.5% in the plane and −0.5% along its normal", "values": {"work_of_separation_J_per_m2": 4.41, "shortest_distance_across_A": 2.65, "contact_potential_eV": -1.78}, "standard_errors": {}, "definitions": {"work_of_separation_J_per_m2": "The energy to part the interface into two relaxed slabs, with the film still strained.", "shortest_distance_across_A": "The shortest distance between an atom of the substrate and one of the film.", "contact_potential_eV": "The film's work function less the substrate's, on the bare faces that join."}, "search": ["the learned potential PET-MAD, with D3's dispersion, relaxed 32 placings of 2 pairs of endings, and has a work of separation of 4.35 J/m² for this one", "TiIr₃ ends, before relaxing and in one cell of its face, in Ir₂, TiIr at 1.9 Å", "La ends, before relaxing and in one cell of its face, in La, La at 3.0 Å"], "other_endings": ["in the same DFT with TiIr₃ ending in TiIr, Ir₂ at 1.9 Å, which ranks 1.01 J/m² behind: contact potential −1.72 eV and work of separation 3.43 J/m², with a bare work function of 5.12 eV for TiIr₃ and La–Ir nearest across (its joined cell's furthest atom, of La, moved 1.19 Å; less sure, for a rearranged bare slab)"], "bonding": "shortest distance across 2.65 Å (La–Ir, the film's atom first); contacts within 1.17 times their covalent radii and 0.7 Å of both atoms' shortest: La–Ir 25.8 per nm² at 2.65–3.26 Å", "structure": {"cell_A": [[3.841, 0.0, 0.0], [0.0, 19.204, 0.0], [0.0, 0.0, 33.6]], "symbols": "Ti Ir Ir Ir Ti Ir Ir Ir Ti Ir Ir Ir Ti Ir Ir Ir Ti Ir Ir Ir Ti Ir Ir Ir Ti Ir Ir Ir Ti Ir Ir Ir Ti Ir Ir Ir Ti Ir Ir Ir Ti Ir Ir Ir Ti Ir Ir Ir Ti Ir Ir Ir Ti Ir Ir Ir Ti Ir Ir Ir La La La La La La La La La La La La La La La La La La La La La La La La", "substrate_atoms": 60, "positions_from_the_learned_potential_A": [[0.0, 19.2, 6.63], [1.92, 1.92, 6.52], [0.0, 1.92, 8.42], [1.92, 19.2, 8.42], [3.84, 0.0, 10.4], [1.92, 1.92, 10.34], [0.0, 1.92, 12.28], [1.92, 19.2, 12.29], [3.83, 0.0, 14.21], [1.94, 1.93, 14.23], [0.03, 1.97, 16.11], [1.91, 19.2, 16.05], [0.0, 3.84, 6.63], [1.92, 5.76, 6.52], [0.0, 5.76, 8.42], [1.92, 3.84, 8.42], [3.84, 3.84, 10.4], [1.92, 5.76, 10.34], [0.0, 5.76, 12.27], [1.92, 3.84, 12.28], [0.01, 3.85, 14.2], [1.92, 5.76, 14.2], [3.83, 5.82, 16.05], [1.96, 3.86, 16.11], [0.0, 7.68, 6.63], [1.92, 9.6, 6.52], [0.0, 9.6, 8.42], [1.92, 7.68, 8.42], [3.84, 7.68, 10.4], [1.92, 9.6, 10.34], [0.0, 9.6, 12.26], [1.92, 7.68, 12.26], [3.83, 7.69, 14.15], [1.92, 9.61, 14.2], [3.84, 9.6, 16.08], [1.88, 7.69, 16.06], [0.0, 11.52, 6.63], [1.92, 13.44, 6.52], [0.0, 13.44, 8.42], [1.92, 11.52, 8.42], [3.84, 11.52, 10.4], [1.92, 13.44, 10.34], [0.0, 13.44, 12.27], [1.92, 11.52, 12.26], [0.01, 11.51, 14.15], [1.93, 13.45, 14.2], [0.02, 13.39, 16.04], [1.96, 11.53, 16.07], [0.0, 15.36, 6.63], [1.92, 17.28, 6.52], [0.0, 17.28, 8.42], [1.92, 15.36, 8.42], [3.84, 15.36, 10.4], [1.92, 17.28, 10.34], [3.84, 17.28, 12.29], [1.92, 15.37, 12.28], [3.82, 15.36, 14.21], [1.89, 17.26, 14.23], [3.8, 17.25, 16.13], [1.87, 15.34, 16.11], [2.87, 16.45, 27.08], [2.87, 18.52, 24.32], [0.63, 0.11, 21.44], [2.33, 1.48, 18.34], [0.95, 13.25, 27.08], [0.95, 15.32, 24.32], [2.71, 16.06, 21.45], [1.5, 17.52, 18.38], [2.87, 10.04, 27.08], [2.87, 12.12, 24.32], [1.11, 12.86, 21.45], [3.43, 14.68, 18.3], [0.95, 6.84, 27.08], [0.95, 8.92, 24.32], [2.73, 9.66, 21.46], [0.39, 11.29, 18.24], [2.87, 3.64, 27.08], [2.87, 5.72, 24.32], [1.2, 6.46, 21.48], [3.47, 7.79, 18.23], [0.95, 0.44, 27.08], [0.95, 2.51, 24.32], [3.02, 3.2, 21.48], [0.34, 4.35, 18.27]], "relaxed_positions_A": [[0.0, 19.2, 6.63], [1.92, 1.92, 6.52], [0.0, 1.92, 8.42], [1.92, 19.2, 8.42], [3.84, 0.0, 10.4], [1.92, 1.92, 10.34], [0.01, 1.91, 12.29], [1.92, 19.2, 12.28], [3.83, 0.0, 14.2], [1.95, 1.93, 14.24], [0.05, 1.99, 16.13], [1.89, 19.21, 16.08], [0.0, 3.84, 6.63], [1.92, 5.76, 6.52], [0.0, 5.76, 8.42], [1.92, 3.84, 8.42], [3.84, 3.84, 10.4], [1.92, 5.76, 10.34], [-0.0, 5.75, 12.27], [1.92, 3.84, 12.28], [0.02, 3.85, 14.18], [1.91, 5.76, 14.21], [3.82, 5.83, 16.06], [2.0, 3.86, 16.09], [0.0, 7.68, 6.63], [1.92, 9.6, 6.52], [0.0, 9.6, 8.42], [1.92, 7.68, 8.42], [3.84, 7.68, 10.4], [1.92, 9.6, 10.34], [-0.0, 9.6, 12.27], [1.92, 7.68, 12.27], [3.83, 7.69, 14.14], [1.92, 9.61, 14.22], [3.83, 9.58, 16.07], [1.85, 7.68, 16.08], [0.0, 11.52, 6.63], [1.92, 13.44, 6.52], [0.0, 13.44, 8.42], [1.92, 11.52, 8.42], [3.84, 11.52, 10.4], [1.92, 13.44, 10.34], [-0.0, 13.45, 12.27], [1.92, 11.52, 12.27], [0.01, 11.5, 14.14], [1.93, 13.44, 14.22], [0.04, 13.36, 16.06], [1.99, 11.52, 16.09], [0.0, 15.36, 6.63], [1.92, 17.28, 6.52], [0.0, 17.28, 8.42], [1.92, 15.36, 8.42], [3.84, 15.36, 10.4], [1.92, 17.28, 10.34], [3.83, 17.28, 12.29], [1.91, 15.36, 12.28], [3.82, 15.35, 14.18], [1.89, 17.28, 14.25], [3.78, 17.23, 16.15], [1.84, 15.34, 16.1], [2.86, 18.23, 27.33], [2.87, 20.3, 24.56], [0.96, 0.37, 21.56], [2.6, 1.37, 18.39], [0.94, 15.03, 27.33], [0.95, 17.1, 24.56], [2.87, 16.37, 21.65], [1.26, 17.53, 18.42], [2.86, 11.83, 27.33], [2.87, 13.9, 24.56], [1.02, 13.19, 21.65], [3.22, 14.6, 18.34], [0.94, 8.62, 27.33], [0.95, 10.7, 24.56], [2.77, 9.99, 21.65], [0.44, 11.25, 18.31], [2.86, 5.42, 27.33], [2.87, 7.5, 24.56], [1.04, 6.78, 21.64], [3.42, 7.77, 18.31], [0.94, 2.22, 27.33], [0.95, 4.3, 24.56], [2.76, 3.57, 21.62], [0.49, 4.35, 18.31]], "largest_force_eV_per_A": 0.079}, "notes_on_the_results": {"warnings": ["Alone, the slab of La has rearranged, moving an atom of La by 1.4 Å. Its bare levels are that slab's, and the work is measured against it."]}, "run_times": ["structure search with the learned potential PET-MAD and D3 (84 atoms): 170 s on 16 vCPUs (AMD EPYC).", "r²SCAN+rVV10 relaxation of a slab in our DFT code, 2 runs (24 to 84 atoms): 153 to 3,676 s each on 16 vCPUs (AMD EPYC, Intel Xeon).", "r²SCAN+rVV10 single point of a slab in our DFT code, 2 runs (24 to 84 atoms): 92 to 867 s each on 16 vCPUs (AMD EPYC).", "r²SCAN+rVV10 relaxation of a slab in our DFT code, 3 runs (60 to 84 atoms): 48 to 640 s each on 16 vCPUs (AMD EPYC).", "r²SCAN+rVV10 single point of a slab in our DFT code, 3 runs (60 to 84 atoms): 26 to 176 s each on 16 vCPUs (AMD EPYC)."]}